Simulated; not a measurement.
{"formula": "Rb2Nd2NpS6", "space_group": "C2/m", "property": "relaxed structure and formation energy", "method": {"name": "r²SCAN+rVV10", "program": "Our DFT code, and our DFT code for spin–orbit coupling", "known_error": "On compounds of Pa to Cm in our tests, with or without rVV10, it missed over 50 measured formation enthalpies by 0.07 to 0.08 eV per atom and 147 volumes by 2.2% on average."}, "notes": ["A learned potential took the relaxation's first steps, and DFT finished it. No distortion of lower symmetry was looked for, except any that an order of spins or orbitals brings, so the crystal may be unstable against one.", "The values with spin–orbit coupling rest on a further run, with no atom moved and the spins started along c. All the others leave it out. With Pa to Cm we haven't tested the coupling's effect on the formation energy against measurement, and it can differ much between functionals and between programs.", "The hull is built from a list of measured and predicted phases of these elements, in the same method. Most of those were relaxed by a learned potential and then loosely by DFT, which in a few left the potential's cell as it was.", "A label such as S1 counts that element's sites, in the structure's order.", "The formation energy is relative to bcc Rb, double hcp Nd, α-Np and orthorhombic S₈.", "Our list of phases has no other structure of this formula, so none was compared.", "Nd is calculated as trivalent, with its 4f electrons held in the core, so their moment and levels are left out. Its PAW file is pslibrary's, regenerated with an added f projector that was set by agreement with VASP.", "A partly filled 5f shell has several states in r²SCAN, and a calculation can end in one that is up to 0.1 eV per atom above the lowest, with another gap and another ranking of the magnetic orders.", "The moments on neptunium are the spins alone, without the orbital moment, which opposes the spin and is usually as large or larger. The real moments on neptunium, and their order, may be quite different, or they may vanish.", "Neptunium has no stable isotope, so this crystal is radioactive.", "With spin–orbit coupling a gap in r²SCAN+rVV10 is usually too narrow, so it needn't be nearer the real one than the gap without.", "r²SCAN+rVV10 can choose the wrong magnetic order, or give one to a crystal that really has none."], "caution": "Some of these results are doubtful; see the notes after them.", "values": {"formation_energy_eV_per_atom": -2.043, "energy_above_hull_meV_per_atom": 22, "band_gap_eV": 1.5, "gap_is_direct": true, "least_direct_gap_eV": 1.5, "density_g_per_cm3": 4.34, "volume_Å3_per_atom": 30.9, "magnetic_order_without_4f_moments": "antiferromagnetic", "kind_of_order_is_decided_in_this_method": false, "net_moment_without_4f_moments_μB_per_formula_unit": 0.0, "formation_energy_with_spin_orbit_eV_per_atom": -2.041, "band_gap_with_spin_orbit_eV": 1.34, "dimensions_of_bonding": 3, "is_polar": false, "nearest_neighbours_Å": {"Np–S": 2.7, "Nd–S": 2.84, "Rb–S": 3.34}, "neighbours": {"Rb": "6 S (2 at 3.34, 2 at 3.35 and 2 at 3.39 Å)", "Nd": "6 S (4 at 2.84 and 2 at 2.85 Å) [NdS₆ octahedron, angles 82 to 96°]", "Np": "6 S (2 at 2.70 and 4 at 2.72 Å) [NpS₆ octahedron, angles 87 to 93°]", "S1": "1 Np at 2.70 Å, 2 Nd at 2.84 Å and 2 Rb at 3.34 Å", "S2": "1 Np at 2.72 Å, 2 Nd at 2.84 and 2.85 Å and 2 Rb at 3.35 and 3.39 Å"}, "lowest_mixture_of_other_formulas": [{"formula": "Nd2NpS5", "space_group": "Pnma", "share_of_atoms": 0.364, "formation_energy_eV_per_atom": -2.248, "structure_is_by_analogy": true}, {"formula": "RbNdS2", "space_group": "R-3m", "share_of_atoms": 0.364, "formation_energy_eV_per_atom": -2.133, "structure_is_from": "the Materials Project"}, {"formula": "Rb2NpS3", "space_group": "C2/m", "share_of_atoms": 0.273, "formation_energy_eV_per_atom": -1.73, "structure_is_from": "Alexandria"}], "energy_above_that_mixture_meV_per_atom": 22}, "structure": {"cell": {"a": 7.15, "b": 12.305, "c": 8.1, "beta": 107.44}, "sites": [["Rb", "4g", 0, 0.1705, 0], ["Nd", "4h", 0, 0.3342, 0.5], ["Np", "2c", 0, 0, 0.5], ["S", "4i", 0.251, 0, 0.3079], ["S", "8j", 0.2243, 0.1607, 0.6921]], "relaxed_in": "r²SCAN+rVV10", "before_relaxation": {"source": "a calculated one from the Alexandria database", "space_group": "C2/m", "cell": {"a": 7.198, "b": 12.383, "c": 8.222, "beta": 107.24}, "sites": [["Rb", "4g", 0, 0.1699, 0], ["Nd", "4h", 0, 0.334, 0.5], ["Np", "2c", 0, 0, 0.5], ["S", "4i", 0.2514, 0, 0.3121], ["S", "8j", 0.2223, 0.1607, 0.6882]]}}, "notes_on_the_results": {"notes": ["Through its 6 S, Nd shares edges with 3 Nd and 3 Np. Through its 6 S, Np shares edges with 6 Nd. That count leaves out Rb.", "Formation energies here have false steps from one lanthanide to the next. The energy above the hull mostly cancels these steps. These calculations overstate the lanthanides' contraction. In our r²SCAN tests against measured cells, insulators' volumes were typically 2% too large with Pr or Nd and 1 to 2% too small with Dy to Tm, against 0.5% too large with Y, La or Lu.", "The magnetic order is undecided, since the lowest states are too close to rank with confidence. The spins lie 7.1 Å or more apart and hardly couple, so they would be paramagnetic at all but the lowest temperatures.", "The gap depends on the order: in r²SCAN+rVV10 and on the same k-points, another state, with a net moment of 3.0 μB per formula unit, has a gap that is 0.10 eV narrower.", "Its gap is called direct or indirect in the zone of the magnetic cell, which is twice as large as the crystal's primitive cell and folds its bands. r²SCAN puts the filled 5f levels of neptunium too high and the empty ones too low, so the real gap may be much wider than r²SCAN's.", "The earlier builds can't add it with PAW files that hold 4f electrons in the core. The runs started from the ground state's moments, but not from its filling of the f orbitals, and may have ended in another. The two runs' gaps are 1.42 eV with the coupling and 1.58 eV without it, and the gap that is given adds that change to the ground state's own. The run with the coupling was started afresh, and also from the state without it. The starts ended within 0.1 meV per atom of each other, and the first is given."]}, "run_times": {"relaxation_and_ground_state": ["The learned potential PET-OMat, first guess at the structure, which DFT may not use (11 atoms): 7 s on 4 vCPUs (AMD EPYC).", "Our DFT code, r²SCAN+rVV10 single point, 7 runs (11 atoms): from 26 s (30 k-points, light settings) to 4.0 min (30 k-points, spin-polarised) on 4 vCPUs (Intel Xeon), summing to 17 min.", "Our DFT code, r²SCAN+rVV10 single point, 8 runs (spin-polarised): from 59 s (22 atoms, 18 k-points, light settings) to 6.7 min (22 atoms, 72 k-points) on 16 vCPUs (Intel Xeon), summing to 17 min.", "Our DFT code, r²SCAN+rVV10 relaxation (11 atoms, 30 k-points, spin-polarised, 6 steps): 2.5 min on 16 vCPUs (Intel Xeon).", "Our DFT code, r²SCAN+rVV10 single point with band energies, 3 runs (22 atoms, 72 k-points, spin-polarised): from 2.7 min (bands at 30 k-points) to 8.5 min (bands at 42 k-points) on 16 vCPUs, summing to 18 min.", "Our DFT code, r²SCAN+rVV10 single point with band energies (22 atoms, 12 k-points, bands at 10 k-points, spin-polarised): 19 s on 16 vCPUs (Intel Xeon).", "Our DFT code, r²SCAN+rVV10+SOC single point with band energies, 2 runs (22 atoms, 12 k-points, bands at 10 k-points, with a search for the band edges over many further k-points): 82 s and 1.9 min (after an SCF without the coupling) on 16 vCPUs (Intel Xeon).", "Together these used 12 vCPU-hours."]}}